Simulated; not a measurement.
{"formula": "Cu2HgSiTe3Se", "space_group": "Cm", "property": "point defect", "of": {"defect": "Al on Si's site"}, "method": {"name": "r²SCAN+rVV10 supercell at one k-point, searched from several starting structures in PBEsol, corrected for its size, and set against HSE06's band edges", "program": "VASP 6.6.1, with our DFT code for the band edges and the permittivity, and pydefect 0.10.1 for the correction", "known_error": "Twenty-four acceptors' levels were 0.26 eV from measured ones on average, and mostly too deep; formation energies were 0.5 eV off for Schottky and Frenkel pairs, nearly all in halides, and a like calculation of neutral oxygen vacancies was 0.8 eV off."}, "notes": ["Charges from +1 to −1 were calculated, in a supercell of 48 atoms whose images lie 11.1 Å apart. There, at one mean-value k-point, away from Γ, VASP relaxed eight defect structures with PBEsol, and then, with r²SCAN+rVV10, the best at each charge that the defect held. A relaxation stops, often at its first step in the second functional, once it is predicted to gain under 4 meV more in the first or 8 meV in the second, and that gain is counted. One that runs out of steps may have up to 50 meV left. The size correction (after Kumagai and Oba) uses a static permittivity of 12.6 to 16.6 by axis, from our DFT code's perturbation theory with r²SCAN. That functional gives this crystal a direct gap of only 0.27 eV, so the permittivity is a rough one, from a coarse k-mesh that avoids the points of high symmetry.", "Only the nearest neighbours are listed, so longer bonds may be left out.", "The remaining notes are on the crystal's structure and ground state.", "r²SCAN+rVV10 puts Cu's and Ag's filled d levels too high, so such a compound's gap is typically 0.6 to 1.1 eV too narrow, and can close.", "With spin–orbit coupling a gap in r²SCAN+rVV10 is usually too narrow, so it needn't be nearer the real one than the gap without."], "structure": {"cell": {"a": 8.51, "b": 8.543, "c": 7.121, "beta": 126.05}, "sites": [["Cu", "4b", 0, 0.2365, 0], ["Hg", "2a", 0.5011, 0, 0.4891], ["Si", "2a", 0.0069, 0, 0.4757], ["Te", "2a", 0.6368, 0, 0.2091], ["Te", "4b", 0.1328, 0.2275, 0.7585], ["Se", "2a", 0.0989, 0, 0.2275]], "relaxed_in": "r²SCAN+rVV10", "starting_structure": "a calculated one from the Open Quantum Materials Database"}, "values": {"host_band_gap_eV": 0.7, "stable_charges": [0, -1], "transition_levels": [{"charges": "0/-1", "above_valence_band_eV": 0.02, "below_conduction_band_eV": 0.68, "kind": "shallow acceptor"}], "formation_energy_with_fermi_level_at_valence_band_top_eV": {"0": 0.71, "-1": 0.73}, "formation_energy_with_fermi_level_in_mid_gap_eV": 0.38, "growth_for_these_energies": {"favours_the_defect": "most", "chemical_potentials_from_elements_at_0_K_eV": {"Al": -1.69, "Si": -0.29}, "in_equilibrium_with": ["the phases into which the crystal would decompose, in its place", "solid Cu₄Si from our own calculations", "solid Cu₇Te₄ from OQMD", "solid SiSe₂ (structure by analogy)", "solid Cu₃SiTe₄ from Alexandria", "solid CuAlSe₂ from the Materials Project"]}}, "ground_state": {"method": "r²SCAN+rVV10", "program": "our DFT code", "energy_above_hull_meV_per_atom": 23, "magnetic_order": "none"}, "notes_on_the_results": {"notes": ["Aligned by the mean electrostatic potential, HSE06's valence-band top lies 0.43 eV below r²SCAN+rVV10's, and its conduction-band bottom 0.14 eV above r²SCAN+rVV10's, whose gap is 0.14 eV with the supercell's settings. Spin–orbit coupling is left out, and may narrow that gap by up to a few tenths of an eV. Unless it is said below, a deep level stays put while those edges move, so its depth changes by that edge's shift.", "The level (0/−1) is shallow: no deeper state of its hole was found by a search that began in PBEsol, and a hydrogen-like model with a calculated band mass of 0.34 free-electron masses binds it by roughly 0.021 eV.", "At a charge of −1, it has 1 Se at 2.37 Å and 3 Te at 2.60 Å, where Si had 1 Se at 2.32 Å and 3 Te at 2.54 Å.", "These energies put the crystal 23 meV per atom above its competing phases of other formulas, which is within the functional's error, so it is taken as level with them, which narrows the chemical potentials' range or fixes them."]}, "run_times": {"this_property": ["Our DFT code, r²SCAN single point, 2 runs (8 atoms): 12 s (48 k-points) and 28 s (200 k-points) on 4 vCPUs (AMD EPYC).", "Our DFT code, r²SCAN single point with band energies (8 atoms, 5×5×5 k-mesh, bands at 172 k-points): 15 s on 16 vCPUs (AMD EPYC).", "Our DFT code, r²SCAN single point with band energies, 3 runs (8 atoms): from 11 s (100 k-points, bands at 4 k-points) to 20 s (5×5×5 k-mesh, bands at 5 k-points) on 4 vCPUs, summing to 51 s.", "Our DFT code, HSE06 single point with band energies, 2 runs (8 atoms, 75 k-points): 2.1 min (bands at 2 k-points) and 2.1 min (bands at 5 k-points) on 16 vCPUs (AMD EPYC).", "Our DFT code, HSE06 single point (8 atoms, 75 k-points): 81 s on 16 vCPUs (AMD EPYC).", "Our DFT code, r²SCAN DFPT permittivity and Born charges with their ground state (8 atoms, 45 k-points): 13 min on 4 vCPUs (Intel Xeon 6975P-C).", "Our DFT code, r²SCAN DFPT Γ-point phonons with their ground state (8 atoms, 45 k-points): 39 min on 4 vCPUs (AMD EPYC 9R45).", "pydefect, finite-size charge corrections, 7 runs: 3 s each on 4 vCPUs (AMD EPYC), summing to 21 s.", "Its runs, timed or not, include those on the perfect crystal, and any on an element, but not those behind its hull of competing phases."]}}